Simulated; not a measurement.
{"formula": "AgBiS2", "space_group": "R-3m", "property": "orbital make-up of the electronic states", "method": {"name": "r²SCAN, with Löwdin's projections of the states", "program": "our DFT code", "known_error": "In our tests on 61 crystals, our DFT code and VASP agreed within 0.05 eV on a centre and 1 point on a share nine times in ten, but another choice of orbitals often changes a share by 10 to 60% of itself, and typically moves a centre by 0.1 eV, or by 0.3 for an early metal's d and 0.7 for a metal's p."}, "notes": ["Our DFT code projects the states on free atoms' orbitals, made orthogonal by Löwdin's method, and our own script averages over energy, so counts and shares are approximate.", "A shell's centre is the mean energy of the middle 80% of its filled states, over all its element's atoms, and its marks are the means around their 10% and 90% points. Its count includes its share of the bonds, so a formally empty shell has one too.", "Energies are from the valence-band top, and states are counted down to −12 eV, or −17 for Bi 6s, Bi 6p and S 3p. A shell may have gaps between its marks, so its centre is a mean and needn't be a level. Weight in a distant band can pull a mark far out, and the centre too.", "The shares of the highest filled and the lowest empty state are means over any states that are degenerate with them. Those within 0.3 eV can differ, since a flatter band nearby can outweigh that state.", "The rest of the states lies in shells that aren't named, such as most elements' outer s, or in no orbital, as between the atoms. Most metals' empty p shells aren't projected on, so their neighbours' counts and shares take in part of that weight.", "These states are calculated without spin–orbit coupling, which would split Bi 6p, and could mix or swap the make-up of the band edges.", "The remaining notes are on the crystal's structure and ground state.", "A measured crystal that otherwise matches it is reported with a distortion to a lower symmetry, which the calculated one lacks.", "A real form can lie above another if it is made at high pressure or temperature. DFT can also misrank two forms, as r²SCAN puts rutile above anatase, and hcp Co above bcc.", "r²SCAN puts Cu's and Ag's filled d levels too high, so such a compound's gap is typically 0.6 to 1.1 eV too narrow, and can close.", "With spin–orbit coupling a gap in r²SCAN is usually too narrow, so it needn't be nearer the real one than the gap without."], "structure": {"cell": {"a": 4.027, "c": 19.014}, "sites": [["Ag", "3a", 0, 0, 0], ["Bi", "3b", 0, 0, 0.5], ["S", "6c", 0, 0, 0.2524]], "relaxed_in": "r²SCAN", "starting_structure": "a measured one from the Crystallography Open Database"}, "values": {"filled_shells": {"Ag 4d": {"electrons_per_atom": 9.9, "centre_eV": -3.37, "lower_mark_eV": -4.5, "upper_mark_eV": -1.8}, "Bi 6s": {"electrons_per_atom": 2.0, "centre_eV": -10.53, "lower_mark_eV": -14.1, "upper_mark_eV": -3.5}, "Bi 6p": {"electrons_per_atom": 2.2, "centre_eV": null, "lower_mark_eV": null, "upper_mark_eV": -1.7}, "S 3p": {"electrons_per_atom": 4.8, "centre_eV": -3.1, "lower_mark_eV": -5.5, "upper_mark_eV": -0.9}}, "shares_within_0.3_eV_of_the_valence_band_top_percent": {"S 3p": 69, "Ag 4d": 19, "Bi 6s": 9, "Bi 6p": 2, "the rest": 2}, "shares_within_0.3_eV_of_the_conduction_band_bottom_percent": {"Bi 6p": 63, "S 3p": 9, "Ag 4d": 1, "the rest": 28}, "shares_of_the_highest_filled_state_percent": {"S 3p": 70, "Ag 4d": 19, "Bi 6s": 9, "the rest": 2}, "shares_of_the_lowest_empty_state_percent": {"Bi 6p": 66, "Ag 4d": 1, "the rest": 32}}, "ground_state": {"method": "r²SCAN", "program": "our DFT code", "energy_above_hull_meV_per_atom": 10, "magnetic_order": "none"}, "notes_on_the_results": {"notes": ["Part of Bi 6p lies far down, among the s bands, which pull its lower mark down to −12.6 eV, and can pull its centre too, which comes out at −4.84 eV, so neither is given as a value.", "The remaining notes are on the crystal's structure and ground state.", "The crystal's relaxation began in space group P-3m1 with 12 atoms in the primitive cell, and ended within 0.03 Å of the higher symmetry of space group R-3m.", "The crystal lies 10 meV per atom above another structure of this formula, one from our own calculations in space group P3_121."]}, "run_times": {"this_property": ["Our DFT code, r²SCAN single point with density of states (4 atoms, 9×9×9 k-mesh, 16×16×16 k-mesh for the density of states): 25 s on 4 vCPUs (AMD EPYC)."]}}